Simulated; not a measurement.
{"formula": "Mn5Pd6Au", "space_group": "Immm", "property": "Bader charges", "method": {"name": "r²SCAN, with Bader's analysis of the density", "program": "our DFT code", "known_error": "In our tests on over 100 crystals, our DFT code's and VASP's mean charges of an element differed by 0.01 e in the median, and by about 0.3 e at most, in perchlorates, where our DFT code's match a calculation with all the electrons."}, "notes": ["Sites are numbered by element in the order of the structure's list, and are given only where an element's atoms differ by 0.05 e or more.", "A Bader charge is not an oxidation state: in a salt it's usually smaller, and in an alloy it also counts how the atoms share the space.", "Our own script averages the atoms' charges, and gives any maximum of the density on a bond between two like atoms of a non-metal or metalloid to those atoms.", "Electrons between the atoms, as in an electride, count as an atom's unless the density has a maximum there.", "The values leave out spin–orbit coupling.", "The remaining notes are on the crystal's structure and ground state.", "r²SCAN can give a metal moments that are too large, or that the real one lacks, and can choose the wrong order.", "r²SCAN's large moments on Mn made several metals' volumes over 5% too large in our tests."], "structure": {"cell": {"a": 4.036, "b": 7.369, "c": 12.102}, "sites": [["Mn", "2a", 0, 0, 0], ["Mn", "4i", 0, 0, 0.3375], ["Mn", "4j", 0.5, 0, 0.1697], ["Pd", "4h", 0, 0.2653, 0.5], ["Pd", "8l", 0, 0.2416, 0.1692], ["Au", "2d", 0.5, 0, 0.5]], "relaxed_in": "r²SCAN", "starting_structure": "a calculated one from the Alexandria database"}, "values": {"mean_charges_e": {"Mn": 0.84, "Pd": -0.61, "Au": -0.53}, "charges_of_unlike_sites_e": {"Mn1": 0.81, "Mn2": 0.89, "Mn3": 0.8, "Pd1": -0.56, "Pd2": -0.64}, "mean_basin_volumes_Å3": {"Mn": 11.3, "Pd": 17.4, "Au": 18.7}}, "ground_state": {"method": "r²SCAN", "program": "our DFT code", "energy_above_hull_meV_per_atom": 0, "magnetic_order": "antiferromagnetic"}, "run_times": {"this_property": ["Our DFT code, r²SCAN single point with Bader charges (24 atoms, 240 k-points, spin-polarised): 2.2 min on 16 vCPUs (Intel Xeon)."]}}